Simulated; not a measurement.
{"series": "Crystals in P6_3/mmc with 2+6 Zn and 4 X in the primitive cell: Hall coefficients", "what_changes": "the element X, and at times its site or the structure's type", "about": "These values are gathered from the members' own records, and the series may have further members that aren't given here. A pair of members is compared in the methods that have both. The methods disagree on it if two put it in opposite orders, each by more than any stated margin, and it's otherwise too close to tell if one is within that margin. Signs are counted likewise. A percentage is null where the mean size is within the margin. Agreement between methods doesn't show that they're right.", "quantities": [{"quantity": "the mean weak-field Hall coefficient at 295 K, for equal mean free paths, in 1e-10 m³/C", "methods_and_checks": ["Plane-wave PAW DFT, on perfect crystals at zero pressure, some of which may really be disordered, or stable only at another pressure or temperature. The main method is r²SCAN. Every method takes the main one's 0 K lattice. The transport is semiclassical, and the scattering isn't calculated: all states are assumed to have equal paths. The mean is a third of the Hall tensor's trace, and is negative for electrons. Our Hall coefficients missed their lab check, which was fixed beforehand for equal paths. In 15 nonmagnetic compounds at room temperature, two of them silicides and none an aluminide, the main method's differed from the measured ones by a median 59%, with one sign wrong, and 5 of 14 elements' signs were wrong too. For equal times the compounds' differed by 57%, with no sign wrong. With the phonons' own scattering they differed by 39%, with no sign wrong, in the 14 that gave a value. Most of the measurements are of films or were read off figures, and three doubtful ones were left out. Other studies of three of our worst misses, which we looked for only afterwards, differ from those used by up to tenfold and lie nearer to ours, so these figures may overstate our errors up to twofold."], "members": [{"member": "MgZn2 (P6_3/mmc)", "note": "For a field along at least one axis, the Hall coefficient's sign depends on the scattering. In r²SCAN its bands' parts of the mean Hall coefficient for equal paths nearly cancel, so unequal scattering could change even its sign.", "r²SCAN": 3.74, "PBEsol": 2.46, "LAK": 4.26, "HSE06": 3.23}, {"member": "CaZn2 (P6_3/mmc)", "note": "In HSE06 the program warned of a possible lower state, with a gap or unpaired spins, though true metals can get that warning too. None was searched for.", "r²SCAN": 1.95, "PBEsol": 2.35, "LAK": 2.02, "HSE06": 2.23}, {"member": "ScZn2 (P6_3/mmc)", "note": "In HSE06 the program warned of a possible lower state, with a gap or unpaired spins, though true metals can get that warning too. None was searched for. In r²SCAN its bands' parts of the mean Hall coefficient for equal paths nearly cancel, so unequal scattering could change even its sign.", "r²SCAN": -1.39, "PBEsol": -1.03, "LAK": -1.36, "HSE06": -1.5}, {"member": "TaZn2 (P6_3/mmc)", "note": "In HSE06 the program warned of a possible lower state, with a gap or unpaired spins, though true metals can get that warning too. None was searched for. The mean Hall coefficient's sign depends on the scattering: r²SCAN's for equal paths is the opposite of that for equal times, and so may be wrong. In r²SCAN its bands' parts of the mean Hall coefficient for equal paths nearly cancel, so unequal scattering could change even its sign.", "r²SCAN": 3.95, "PBEsol": 4.77, "LAK": 3.82, "HSE06": 2.97, "r²SCAN with spin–orbit coupling": 3.09}], "agreement": {"margin": 0.05, "all methods": {"on_each_member's_sign": {"agree": 4, "disagree": 0}, "on_each_pair's_order": {"agree": 5, "disagree": 1}}, "PBEsol against r²SCAN": {"on_each_member's_sign": {"agree": 4, "disagree": 0}, "on_each_pair's_order": {"agree": 6, "disagree": 0}, "mean_difference": 0.075, "mean_absolute_difference_as_percent_of_the_mean_size": 25.9, "mean_absolute_difference_in_changes_between_members_as_percent_of_their_mean_size": 35.6}, "LAK against r²SCAN": {"on_each_member's_sign": {"agree": 4, "disagree": 0}, "on_each_pair's_order": {"agree": 5, "disagree": 1}, "mean_difference": 0.122, "mean_absolute_difference_as_percent_of_the_mean_size": 6.8, "mean_absolute_difference_in_changes_between_members_as_percent_of_their_mean_size": 11.2}, "HSE06 against r²SCAN": {"on_each_member's_sign": {"agree": 4, "disagree": 0}, "on_each_pair's_order": {"agree": 5, "disagree": 1}, "mean_difference": -0.33, "mean_absolute_difference_as_percent_of_the_mean_size": 17.0, "mean_absolute_difference_in_changes_between_members_as_percent_of_their_mean_size": 23.5}}}, {"quantity": "the mean weak-field Hall coefficient at 295 K, for equal relaxation times, in 1e-10 m³/C", "methods_and_checks": ["Plane-wave PAW DFT, on perfect crystals at zero pressure, some of which may really be disordered, or stable only at another pressure or temperature. The main method is r²SCAN. Every method takes the main one's 0 K lattice. The transport is semiclassical, and the scattering isn't calculated: all states are assumed to have equal times. The mean is a third of the Hall tensor's trace, and is negative for electrons. Our Hall coefficients missed their lab check, which was fixed beforehand for equal paths. In 15 nonmagnetic compounds at room temperature, two of them silicides and none an aluminide, the main method's differed from the measured ones by a median 59%, with one sign wrong, and 5 of 14 elements' signs were wrong too. For equal times the compounds' differed by 57%, with no sign wrong. With the phonons' own scattering they differed by 39%, with no sign wrong, in the 14 that gave a value. Most of the measurements are of films or were read off figures, and three doubtful ones were left out. Other studies of three of our worst misses, which we looked for only afterwards, differ from those used by up to tenfold and lie nearer to ours, so these figures may overstate our errors up to twofold."], "members": [{"member": "MgZn2 (P6_3/mmc)", "note": "For a field along at least one axis, the Hall coefficient's sign depends on the scattering. In r²SCAN its bands' parts of the mean Hall coefficient for equal paths nearly cancel, so unequal scattering could change even its sign.", "r²SCAN": 6.84, "PBEsol": 5.29, "LAK": 8.18, "HSE06": 6.93}, {"member": "CaZn2 (P6_3/mmc)", "note": "In HSE06 the program warned of a possible lower state, with a gap or unpaired spins, though true metals can get that warning too. None was searched for.", "r²SCAN": 1.41, "PBEsol": 1.83, "LAK": 1.42, "HSE06": 1.6}, {"member": "ScZn2 (P6_3/mmc)", "note": "In HSE06 the program warned of a possible lower state, with a gap or unpaired spins, though true metals can get that warning too. None was searched for. In r²SCAN its bands' parts of the mean Hall coefficient for equal paths nearly cancel, so unequal scattering could change even its sign.", "r²SCAN": -0.91, "PBEsol": -0.917, "LAK": -0.269, "HSE06": -0.918}, {"member": "TaZn2 (P6_3/mmc)", "note": "In HSE06 the program warned of a possible lower state, with a gap or unpaired spins, though true metals can get that warning too. None was searched for. The mean Hall coefficient's sign depends on the scattering: r²SCAN's for equal paths is the opposite of that for equal times, and so may be wrong. In r²SCAN its bands' parts of the mean Hall coefficient for equal paths nearly cancel, so unequal scattering could change even its sign.", "r²SCAN": -8.97, "PBEsol": -12.9, "LAK": -7.02, "HSE06": -9.16, "r²SCAN with spin–orbit coupling": -11.3}], "agreement": {"margin": 0.05, "all methods": {"on_each_member's_sign": {"agree": 4, "disagree": 0}, "on_each_pair's_order": {"agree": 6, "disagree": 0}}, "PBEsol against r²SCAN": {"on_each_member's_sign": {"agree": 4, "disagree": 0}, "on_each_pair's_order": {"agree": 6, "disagree": 0}, "mean_difference": -1.27, "mean_absolute_difference_as_percent_of_the_mean_size": 32.6, "mean_absolute_difference_in_changes_between_members_as_percent_of_their_mean_size": 29.3}, "LAK against r²SCAN": {"on_each_member's_sign": {"agree": 4, "disagree": 0}, "on_each_pair's_order": {"agree": 6, "disagree": 0}, "mean_difference": 0.985, "mean_absolute_difference_as_percent_of_the_mean_size": 21.7, "mean_absolute_difference_in_changes_between_members_as_percent_of_their_mean_size": 13.1}, "HSE06 against r²SCAN": {"on_each_member's_sign": {"agree": 4, "disagree": 0}, "on_each_pair's_order": {"agree": 6, "disagree": 0}, "mean_difference": 0.0205, "mean_absolute_difference_as_percent_of_the_mean_size": 2.6, "mean_absolute_difference_in_changes_between_members_as_percent_of_their_mean_size": 2.5}}}, {"quantity": "the transverse magnetoresistance at 295 K, in 10 T and for a path of 10 nm, in %", "methods_and_checks": ["Plane-wave PAW DFT, on perfect crystals at zero pressure, some of which may really be disordered, or stable only at another pressure or temperature. The main method is r²SCAN. Every method takes the main one's 0 K lattice. The transport is semiclassical, and the scattering isn't calculated: all states are assumed to have equal paths. It's a mean over three axes at right angles, and has no lab check."], "members": [{"member": "MgZn2 (P6_3/mmc)", "r²SCAN": 4.3, "PBEsol": 4.5, "LAK": 4.2, "HSE06": 4.4}, {"member": "CaZn2 (P6_3/mmc)", "note": "In HSE06 the program warned of a possible lower state, with a gap or unpaired spins, though true metals can get that warning too. None was searched for.", "r²SCAN": 2.5, "PBEsol": 2.9, "LAK": 2.4, "HSE06": 2.6}, {"member": "ScZn2 (P6_3/mmc)", "note": "In HSE06 the program warned of a possible lower state, with a gap or unpaired spins, though true metals can get that warning too. None was searched for.", "r²SCAN": 4.5, "PBEsol": 4.4, "LAK": 4.4, "HSE06": 4.4}, {"member": "TaZn2 (P6_3/mmc)", "note": "In HSE06 the program warned of a possible lower state, with a gap or unpaired spins, though true metals can get that warning too. None was searched for.", "r²SCAN": 1.6, "PBEsol": 1.6, "LAK": 1.3, "HSE06": 1.5, "r²SCAN with spin–orbit coupling": 1.6}], "agreement": {"margin": 0.01, "all methods": {"on_each_member's_sign": {"agree": 4, "disagree": 0}, "on_each_pair's_order": {"agree": 5, "disagree": 1}}, "PBEsol against r²SCAN": {"on_each_member's_sign": {"agree": 4, "disagree": 0}, "on_each_pair's_order": {"agree": 5, "disagree": 1}, "mean_difference": 0.125, "mean_absolute_difference_as_percent_of_the_mean_size": 5.4, "mean_absolute_difference_in_changes_between_members_as_percent_of_their_mean_size": 16.2}, "LAK against r²SCAN": {"on_each_member's_sign": {"agree": 4, "disagree": 0}, "on_each_pair's_order": {"agree": 6, "disagree": 0}, "mean_difference": -0.15, "mean_absolute_difference_as_percent_of_the_mean_size": 4.7, "mean_absolute_difference_in_changes_between_members_as_percent_of_their_mean_size": 5.7}, "HSE06 against r²SCAN": {"on_each_member's_sign": {"agree": 4, "disagree": 0}, "on_each_pair's_order": {"agree": 5, "disagree": 0, "too_close_to_tell": 1}, "mean_difference": 0.0, "mean_absolute_difference_as_percent_of_the_mean_size": 3.1, "mean_absolute_difference_in_changes_between_members_as_percent_of_their_mean_size": 7.6}}}]}